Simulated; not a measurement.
{"formula": "MgTiO3", "space_group": "R-3", "property": "the elastic constants, and the bulk, shear and Young's moduli", "method": {"name": "small strains, starting from the crystal as relaxed in BLYP", "program": "our DFT code", "run_in": "BLYP", "as_run": ["Our DFT code strained the relaxed crystal, in BLYP."], "in_general": "The cell is strained slightly along each independent direction, its atoms are relaxed, and the elastic constants are read from the stresses, in the ground state's own method and magnetic order. The moduli are Hill's means for a dense polycrystal at 0 K. They say how a perfect crystal gives at first, and nothing of when it yields or breaks. Our DFT code, VASP or ABINIT gives the forces and stresses, and our own scripts fit the constants to them. Outside our DFT code they also relax the atoms, and they correct VASP's stress for its cutoff."}, "notes": ["Our DFT code strained the relaxed crystal, in BLYP."], "structure": {"cell": {"a": 5.128, "c": 14.165}, "sites": [["Mg", "6c", 0, 0, 0.1455], ["Ti", "6c", 0, 0, 0.3572], ["O", "18f", 0.0156, 0.3705, 0.92]], "relaxed_in": "BLYP", "starting_structure": "a measured one from the Crystallography Open Database"}, "values": {"bulk_modulus_in_GPa": 152, "shear_modulus_in_GPa": 81, "Young's_modulus_in_GPa": 205}, "notes_on_the_results": {"notes": ["Elastic constants in GPa (atoms relaxed under strains of about 1%, x along a and y in the plane of a and b): C₁₁ = 301, C₁₂ = 122, C₁₃ = 72.9, C₃₃ = 249, C₄₄ = 67.5, C₁₄ = 17.2, C₁₅ = 2.6.", "A polycrystal, by Hill's mean: bulk modulus 152 GPa, shear modulus 80.6 GPa, Young's modulus 205 GPa, Poisson's ratio 0.28."]}, "run_times": {"this_calculation": ["Our DFT code, BLYP relaxation in a fixed cell for the elastic constants, 4 runs (10 atoms, 196 k-points): from 8 s to 15 s (both of those: 5 steps) on 16 vCPUs (AMD EPYC), summing to 47 s."]}}